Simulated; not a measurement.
{"formula": "Y3AlGe3", "space_group": "Cmcm", "property": "electric field gradients and quadrupole couplings", "method": {"name": "r²SCAN", "program": "dft", "known_error": "In our tests on 74 crystals, 83 quadrupole couplings of various elements lay typically 10% from the measured ones, and within 25% four times in five, though small ones can be far off."}, "notes": ["The gradients are for atoms at rest. Vzz is the tensor's principal value of largest size. A coupling is the size of eQVzz/h, for the isotope's tabulated quadrupole moment Q (Stone, IAEA, INDC(NDS)-0833, 2021). A site's number counts its element's sites in the structure's order."], "caution": "Some of these results are doubtful; see the notes after them.", "values": {"sites": {"Y1": {"Vzz_1e21_V_per_m2": -1.9, "asymmetry": 0.1}, "Y2": {"Vzz_1e21_V_per_m2": 2.12, "asymmetry": 0.18}, "Al": {"Vzz_1e21_V_per_m2": -2.19, "asymmetry": 0.37, "Vzz_axis": "at 88° to its shortest bond (to Ge)", "isotope": "27Al", "quadrupole_coupling_size_MHz": 7.78, "highest_NQR_line_MHz": 2.27}, "Ge1": {"Vzz_1e21_V_per_m2": -10.0, "asymmetry": 0.5, "isotope": "73Ge", "quadrupole_coupling_size_MHz": 47.5, "highest_NQR_line_MHz": 7.75}, "Ge2": {"Vzz_1e21_V_per_m2": 11.3, "asymmetry": 0.79, "isotope": "73Ge", "quadrupole_coupling_size_MHz": 53.5, "highest_NQR_line_MHz": 8.46}}}, "structure": {"cell": {"a": 4.147, "b": 10.627, "c": 13.772}, "sites": [["Y", "4c", 0, 0.0183, 0.25], ["Y", "8f", 0, 0.3024, 0.1005], ["Al", "4a", 0, 0, 0], ["Ge", "4c", 0, 0.7447, 0.25], ["Ge", "8f", 0, 0.4091, 0.602]], "relaxed_in": "r²SCAN", "starting_structure": "a guess, made by putting other elements into another crystal's structure, and relaxing or resizing it with learned potentials"}, "ground_state": {"method": "r²SCAN", "program": "dft", "energy_above_hull_meV_per_atom": 6, "magnetic_order": "none"}, "notes_on_the_results": {"notes": ["By Löwdin's projections, Al's p orbital along the axis of Vzz holds 0.93 electrons, and the two across it 0.64 each on average. These counts move charge from anions to cations, so they compare only between sites with like neighbours, and to about 0.03 electron. In our tests such counts followed large changes of a gradient, but not always those of about 10%.", "At Y1, Y2, Ge1 and Ge2, a coarser mesh of k-points may change the gradient by up to a quarter, or by 0.04 × 10²¹ V/m² where it is small."]}, "run_times": {"this_property": ["r²SCAN single point with electric field gradients, 2 runs (14 atoms): 9 s (288 k-points) and 19 s (648 k-points) on 16 vCPUs (AMD EPYC).", "r²SCAN single point (14 atoms, 288 k-points): 14 s on 16 vCPUs (AMD EPYC).", "Together these used 11 vCPU-minutes."]}}